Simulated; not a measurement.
{"subject": "Diffusion of Ta along the Σ5 (210)[001] symmetric tilt boundary of Mo (bcc)", "series": ["Solutes and the host's own atoms diffusing along the Σ5 (210)[001] symmetric tilt boundary of Mo (bcc), in which the moving element changes", "Diffusion of Ta along grain boundaries of Mo (bcc), in which the boundary changes", "Diffusion of Ta along the Σ5 (210)[001] symmetric tilt boundary of metals, in which the host changes"], "method": "Plane-wave PAW r²SCAN, at a cutoff of 450 eV, with no spin–orbit coupling, zero-point energy, tunnelling or entropy. The periodic cell has 146 sites and one defect, 7.0 Å from its images. Its size is fixed, as are the atoms at its second boundary, 13.1 Å away. The perfect crystal's cell has 128 sites, and meshes that are about as dense. A learned potential proposed the defect's forms and the hops between them, some of several atoms at once, within about 4.5 Å of the boundary. An optimiser of ours then relaxed on r²SCAN's forces the forms that might be lowest, and the forms and saddles of the lowest routes, aiming at 0.03 eV/Å, on 4 k-points and with a Gaussian smearing of 0.25 eV. Those runs had no spin. It passed by those of the host's hops that the potential, corrected by the case's DFT results, put about 0.3 eV or more under their route's top. For some lesser hop it found only a path that stays under the route's top, and no saddle. Hops in which atoms pass from site to site in a ring round the cell were left out. Each relaxed hop was traced from end to end, in steps that move no atom by more than about 1 Å, so a short one may have no points but its ends and its top. No frequencies were calculated. Each energy is a single point on 24 k-points, with a search for lower electronic states, extrapolated from a smearing of 0.15 eV. There the program solves a few k-points and interpolates to the rest, and the search's trials take a coarser mesh. The other methods are such single points on r²SCAN's deciding structures, on 24 k-points, scaled to their own volume of Mo: PBEsol (300 eV, lengths × 0.9932) and RPBE (300 eV, lengths × 1.008). Lengths, charges and moments are r²SCAN's. A route is a chain of hops that carries Ta on without end, at least partly along the named direction, and its migration barrier is its highest point over that defect's lowest form. A guest and its vacancy or extra atom travel together, within about half the cell's width, so routes on which they part are left out. Each activation energy counts from the lowest state in its own cell, so where the boundary binds the mover it can have a higher one than the crystal and still carry more. An activation energy adds the cost of forming that defect from the lowest state of Ta in the same cell, with the host's atoms taken from or given to the perfect crystal.", "known_errors": "In random cases without a gap, a second search, twice as hard and on another potential, changed the easiest direction's value by 0.03 eV on average (2% of the mean value), and by over 0.1 eV in 4 of 32, and the other direction's by 0.02 eV on average (1% of the mean value), and by over 0.1 eV in 3 of 32. In tests, mostly of metals' grain boundaries, a new search in a cell of about twice the area changed the easiest direction's value by 0.15 eV on average (8% of the mean value), and by over 0.1 eV in 7 of 12, and the other direction's by 0.13 eV on average (6% of the mean value), and by over 0.1 eV in 3 of 11. One ordered boundary or interface at 0 K isn't a real one, which is more disordered and has many routes.", "lab_check": "This sort missed its lab check, of activation energies in metals. Differences between guests in one metal were off by 0.41 eV, or 148% of their measured size. Differences between metals' self-diffusion were off by 0.50 eV, or 54% of their measured size. Most guests' measurements are of the triple product, which includes segregation, and were compared with the route's top over the guest in the perfect crystal. The median of three of our higher-energy boundaries stood for a polycrystal. Each was taken in its easiest direction, though a real polycrystal needs the harder ones too.", "clean_boundary": {"method": "r²SCAN", "crystal": "bcc", "sigma": 5, "disorientation_deg": 36.87, "energy_J_m2": 2.16, "excess_volume_A": 0.24, "work_of_separation_J_m2": 4.6, "roomiest_hole_radius_A": 2.07, "roomiest_hole_radius_in_the_bulk_A": 1.76, "repeat_in_coincidence_cells": 4, "found_by": "A search of 8,089 trials on interatomic potentials, ranked by the learned PET-MAD, varied the grains' slide, the boundary's number of atoms and its repeat, at the crystal's composition. r²SCAN relaxed the lowest candidates, and this is the lowest of those that ended soundly, or the simplest that ties with it. Another form lies within 3% of its energy."}, "doubts": ["Some of these results are doubtful; see the notes after them."], "in_the_perfect_crystal": [{"defect": "Ta on a site", "searched": {"PET-MAD": {"starts": 5, "forms": 1}, "r²SCAN": {"forms": 1}}, "forms": [{"form": "A", "Ta": {"neighbours_A": {"Mo": [2.75, 2.75, 2.75, 2.75, 2.75, 2.75, 2.75, 2.75, 3.15, 3.15, 3.15, 3.15, 3.15, 3.16]}, "next_atom_beyond_those_A": 4.46, "Voronoi_volume_A3": 15.9, "from_the_nearest_Mo_site_A": 0.0, "Bader_charge_e": 0.61}, "over_the_lowest_form_eV": {"r²SCAN": 0.0}}], "lowest_form_over_the_lowest_state_of_Ta_here_eV": {"r²SCAN": 0.0, "PBEsol": 0.0, "RPBE": 0.0}}, {"defect": "Ta in place of Mo, with one Mo vacancy", "searched": {"PET-MAD": {"starts": 25, "forms": 6, "paths": 16}, "r²SCAN": {"forms": 5, "paths": 3, "further_tops_looked_at": 1}}, "forms": [{"form": "A", "Ta": {"neighbours_A": {"Mo": [2.75, 2.75, 2.75, 2.75, 2.75, 2.75, 2.76, 2.77, 3.15, 3.15, 3.15, 3.15, 3.16, 3.16]}, "next_atom_beyond_those_A": 4.46, "Voronoi_volume_A3": 16.0, "from_the_nearest_Mo_site_A": 0.0, "Bader_charge_e": 0.61}, "emptiest_Mo_site_before_it_was_emptied": {"neighbours_A": {"Mo": [2.73, 2.73, 2.73, 2.73, 2.73, 2.73, 2.73, 2.73, 3.15, 3.15, 3.15, 3.15, 3.15, 3.15]}, "next_atom_beyond_those_A": 4.46, "Voronoi_volume_A3": 15.6}, "nearest_atom_to_that_site_now_A": 2.7, "Ta_to_that_A": 5.22, "over_the_lowest_form_eV": {"r²SCAN": 0.0}}, {"form": "B", "Ta": {"neighbours_A": {"Mo": [2.75, 2.75, 2.75, 2.75, 2.75, 2.75, 2.76, 2.76, 3.15, 3.15, 3.15, 3.15, 3.16, 3.16]}, "next_atom_beyond_those_A": 4.45, "Voronoi_volume_A3": 15.9, "from_the_nearest_Mo_site_A": 0.01, "Bader_charge_e": 0.62}, "emptiest_Mo_site_before_it_was_emptied": {"neighbours_A": {"Mo": [2.73, 2.73, 2.73, 2.73, 2.73, 2.73, 2.73, 2.73, 3.15, 3.15, 3.15, 3.15, 3.15, 3.15]}, "next_atom_beyond_those_A": 4.46, "Voronoi_volume_A3": 15.6}, "nearest_atom_to_that_site_now_A": 2.7, "Ta_to_that_A": 4.44, "over_the_lowest_form_eV": {"r²SCAN": 0.01}}, {"form": "C", "Ta": {"neighbours_A": {"Mo": [2.75, 2.75, 2.75, 2.75, 2.75, 2.75, 2.76, 2.76, 3.15, 3.15, 3.15, 3.16, 3.16, 3.16]}, "next_atom_beyond_those_A": 4.45, "Voronoi_volume_A3": 16.0, "from_the_nearest_Mo_site_A": 0.01, "Bader_charge_e": 0.61}, "emptiest_Mo_site_before_it_was_emptied": {"neighbours_A": {"Mo": [2.73, 2.73, 2.73, 2.73, 2.73, 2.73, 2.73, 2.73, 3.15, 3.15, 3.15, 3.15, 3.15, 3.15]}, "next_atom_beyond_those_A": 4.46, "Voronoi_volume_A3": 15.6}, "nearest_atom_to_that_site_now_A": 2.68, "Ta_to_that_A": 5.45, "over_the_lowest_form_eV": {"r²SCAN": 0.05}}, {"form": "D", "Ta": {"neighbours_A": {"Mo": [2.73, 2.73, 2.73, 2.76, 2.77, 2.77, 2.82, 3.1, 3.1, 3.1, 3.19, 3.19, 3.19]}, "next_atom_beyond_those_A": 4.37, "Voronoi_volume_A3": 17.7, "from_the_nearest_Mo_site_A": 0.08, "Bader_charge_e": 0.65}, "emptiest_Mo_site_before_it_was_emptied": {"neighbours_A": {"Mo": [2.73, 2.73, 2.73, 2.73, 2.73, 2.73, 2.73, 2.73, 3.15, 3.15, 3.15, 3.15, 3.15, 3.15]}, "next_atom_beyond_those_A": 4.46, "Voronoi_volume_A3": 15.6}, "nearest_atom_to_that_site_now_A": 2.65, "Ta_to_that_A": 2.65, "over_the_lowest_form_eV": {"r²SCAN": 0.06}}], "lowest_form_over_the_lowest_state_of_Ta_here_eV": {"r²SCAN": 3.06, "PBEsol": 2.98, "RPBE": 2.76}, "main_hops": [{"hop": 1, "between_forms": ["D", "D"], "atoms_that_move_A": [["Ta", 2.56]], "Ta_at_the_top": {"neighbours_A": {"Mo": [2.7, 2.7, 2.7, 2.7, 2.7, 2.7]}, "next_atom_beyond_those_A": 3.39, "Voronoi_volume_A3": 19.8, "Bader_charge_e": 0.66}, "top_over_its_two_ends_eV": {"r²SCAN": [1.34, 1.34]}, "top_over_the_lowest_form_eV": {"r²SCAN": 1.4}}, {"hop": 2, "between_forms": ["B", "D"], "atoms_that_move_A": [["Mo", 2.68]], "Mo_at_the_top": {"neighbours_A": {"Mo": [2.65, 2.66, 2.66, 2.7, 2.71, 2.71]}, "next_atom_beyond_those_A": 3.19, "Voronoi_volume_A3": 19.3, "Bader_charge_e": 0.11}, "top_over_its_two_ends_eV": {"r²SCAN": [1.41, 1.37]}, "top_over_the_lowest_form_eV": {"r²SCAN": 1.42}}], "lowest_route_in_any_direction": {"hops_in_a_repeat": 7, "repeat_A": 2.74, "highest_hop": 2, "migration_barrier_eV": {"r²SCAN": 1.42, "PBEsol": 1.32, "RPBE": 1.26}}}, {"defect": "Ta as an interstitial, or on a site beside an interstitial Mo atom", "not_calculated": "The learned potential put this defect's forms, and any routes that it found, over 1 eV above another's."}], "at_the_boundary": [{"defect": "Ta on a site", "searched": {"PET-MAD": {"starts": 43, "forms": 27}, "r²SCAN": {"forms": 5}}, "forms": [{"form": "A", "Ta": {"height_A": 1.35, "neighbours_A": {"Mo": [2.75, 2.81, 2.82, 2.82, 2.91, 2.96, 3.02, 3.1, 3.15, 3.22, 3.25, 3.27, 3.29, 3.31, 3.35]}, "next_atom_beyond_those_A": 4.32, "Voronoi_volume_A3": 18.4, "from_the_nearest_Mo_site_A": 0.05, "Bader_charge_e": 0.68}, "over_the_lowest_form_eV": {"r²SCAN": 0.0}}, {"form": "B", "Ta": {"height_A": 1.37, "neighbours_A": {"Mo": [2.75, 2.79, 2.81, 2.83, 2.88, 2.9, 2.96, 3.09, 3.17, 3.27, 3.27, 3.28, 3.31, 3.32, 3.33]}, "next_atom_beyond_those_A": 4.29, "Voronoi_volume_A3": 18.2, "from_the_nearest_Mo_site_A": 0.06, "Bader_charge_e": 0.68}, "over_the_lowest_form_eV": {"r²SCAN": 0.02}}], "lowest_form_over_the_lowest_state_of_Ta_here_eV": {"r²SCAN": 0.0, "PBEsol": 0.0, "RPBE": 0.0}}, {"defect": "Ta in place of Mo, with one Mo vacancy", "searched": {"PET-MAD": {"starts": 329, "forms": 368, "paths": 437}, "r²SCAN": {"forms": 43, "paths": 17, "further_tops_looked_at": 23}}, "forms": [{"form": "A", "Ta": {"height_A": 1.25, "neighbours_A": {"Mo": [2.75, 2.81, 2.82, 2.84, 2.97, 3.01, 3.09, 3.15, 3.16, 3.16, 3.21, 3.27, 3.3, 3.38, 3.38]}, "next_atom_beyond_those_A": 3.93, "Voronoi_volume_A3": 18.7, "from_the_nearest_Mo_site_A": 0.31, "Bader_charge_e": 0.7}, "emptiest_Mo_site_before_it_was_emptied": {"height_A": 0.29, "neighbours_A": {"Mo": [2.51, 2.57, 2.59, 2.64, 2.72, 2.76, 2.78, 2.94, 3.03]}, "next_atom_beyond_those_A": 3.26, "Voronoi_volume_A3": 15.8}, "nearest_atom_to_that_site_now_A": 1.66, "Ta_to_that_A": 2.49, "host_atoms_well_off_their_sites": 2, "over_the_lowest_form_eV": {"r²SCAN": 0.0}}, {"form": "B", "Ta": {"height_A": 0.09, "neighbours_A": {"Mo": [2.57, 2.66, 2.76, 2.85, 2.89, 2.93, 3.06, 3.09, 3.13, 3.27]}, "next_atom_beyond_those_A": 3.36, "Voronoi_volume_A3": 18.5, "from_the_nearest_Mo_site_A": 0.78, "Bader_charge_e": 0.63}, "emptiest_Mo_site_before_it_was_emptied": {"height_A": 0.29, "neighbours_A": {"Mo": [2.51, 2.57, 2.59, 2.64, 2.72, 2.76, 2.78, 2.94, 3.03]}, "next_atom_beyond_those_A": 3.26, "Voronoi_volume_A3": 15.8}, "nearest_atom_to_that_site_now_A": 1.52, "Ta_to_that_A": 1.86, "host_atoms_well_off_their_sites": 1, "over_the_lowest_form_eV": {"r²SCAN": 0.32}}, {"form": "C", "Ta": {"height_A": 2.26, "neighbours_A": {"Mo": [2.58, 2.7, 2.72, 2.75, 2.79, 2.84, 2.84, 3.0, 3.1, 3.15, 3.17, 3.19]}, "next_atom_beyond_those_A": 3.57, "Voronoi_volume_A3": 16.8, "from_the_nearest_Mo_site_A": 0.17, "Bader_charge_e": 0.53}, "emptiest_Mo_site_before_it_was_emptied": {"height_A": 0.29, "neighbours_A": {"Mo": [2.51, 2.57, 2.59, 2.64, 2.72, 2.76, 2.78, 2.94, 3.03]}, "next_atom_beyond_those_A": 3.26, "Voronoi_volume_A3": 15.8}, "nearest_atom_to_that_site_now_A": 1.49, "Ta_to_that_A": 4.85, "host_atoms_well_off_their_sites": 2, "over_the_lowest_form_eV": {"r²SCAN": 0.44}}, {"form": "D", "Ta": {"height_A": 1.36, "neighbours_A": {"Mo": [2.7, 2.72, 2.78, 2.79, 2.87, 2.95, 3.07, 3.21, 3.23, 3.24, 3.28, 3.29, 3.31, 3.36]}, "next_atom_beyond_those_A": 3.8, "Voronoi_volume_A3": 18.6, "from_the_nearest_Mo_site_A": 0.19, "Bader_charge_e": 0.65}, "emptiest_Mo_site_before_it_was_emptied": {"height_A": 2.45, "neighbours_A": {"Mo": [2.59, 2.64, 2.64, 2.72, 2.73, 2.76, 2.78, 2.8, 3.06, 3.08, 3.13, 3.13, 3.16]}, "next_atom_beyond_those_A": 4.29, "Voronoi_volume_A3": 15.4}, "nearest_atom_to_that_site_now_A": 1.47, "Ta_to_that_A": 2.7, "host_atoms_well_off_their_sites": 1, "over_the_lowest_form_eV": {"r²SCAN": 1.38}}, {"form": "E", "Ta": {"height_A": 2.35, "neighbours_A": {"Mo": [2.62, 2.68, 2.75, 2.77, 2.78, 2.85, 2.88, 3.03, 3.03, 3.17, 3.22, 3.27]}, "next_atom_beyond_those_A": 4.19, "Voronoi_volume_A3": 18.4, "from_the_nearest_Mo_site_A": 0.18, "Bader_charge_e": 0.59}, "emptiest_Mo_site_before_it_was_emptied": {"height_A": 1.51, "neighbours_A": {"Mo": [2.69, 2.69, 2.76, 2.76, 2.79, 2.8, 2.83]}, "next_atom_beyond_those_A": 3.17, "Voronoi_volume_A3": 17.5}, "nearest_atom_to_that_site_now_A": 2.59, "Ta_to_that_A": 2.59, "over_the_lowest_form_eV": {"r²SCAN": 2.58}}], "main_hops": [{"hop": 1, "between_forms": ["one that isn't listed", "one that isn't listed"], "atoms_that_move_A": [["Mo", 2.61], ["Ta", 2.42], ["Mo", 1.68], ["Mo", 1.67], ["Mo", 1.64]], "Ta_at_the_top": {"height_A": 0.28, "neighbours_A": {"Mo": [2.57, 2.62, 2.66, 2.69, 2.78, 2.8, 2.89, 3.07, 3.22]}, "next_atom_beyond_those_A": 3.25, "Voronoi_volume_A3": 17.7, "Bader_charge_e": 0.49}, "top_over_the_lowest_form_eV": {"r²SCAN": 2.11}}, {"hop": 2, "between_forms": ["one that isn't listed", "one that isn't listed"], "atoms_that_move_A": [["Mo", 2.58], ["Ta", 2.42], ["Mo", 1.71], ["Mo", 1.63], ["Mo", 1.62]], "Ta_at_the_top": {"height_A": 0.24, "neighbours_A": {"Mo": [2.56, 2.62, 2.65, 2.68, 2.79, 2.83, 2.88, 3.08, 3.2]}, "next_atom_beyond_those_A": 3.27, "Voronoi_volume_A3": 17.6, "Bader_charge_e": 0.5}, "top_over_the_lowest_form_eV": {"r²SCAN": 2.11}}, {"hop": 3, "between_forms": ["B", "C"], "atoms_that_move_A": [["Mo", 2.65], ["Ta", 2.6], ["Mo", 1.11], ["Mo", 1.06], ["Mo", 0.94]], "Ta_at_the_top": {"height_A": 0.25, "neighbours_A": {"Mo": [2.56, 2.62, 2.65, 2.68, 2.79, 2.82, 2.89, 3.08, 3.21]}, "next_atom_beyond_those_A": 3.26, "Voronoi_volume_A3": 17.6, "Bader_charge_e": 0.5}, "top_over_its_two_ends_eV": {"r²SCAN": [1.8, 1.67]}, "top_over_the_lowest_form_eV": {"r²SCAN": 2.12}}, {"hop": 4, "between_forms": ["one that isn't listed", "one that isn't listed"], "atoms_that_move_A": [["Mo", 2.59], ["Ta", 2.42], ["Mo", 1.71], ["Mo", 1.64], ["Mo", 1.61]], "Ta_at_the_top": {"height_A": 0.27, "neighbours_A": {"Mo": [2.57, 2.62, 2.66, 2.69, 2.78, 2.81, 2.89, 3.07, 3.22]}, "next_atom_beyond_those_A": 3.25, "Voronoi_volume_A3": 17.6, "Bader_charge_e": 0.49}, "top_over_the_lowest_form_eV": {"r²SCAN": 2.13}}, {"hop": 5, "between_forms": ["E", "D"], "atoms_that_move_A": [["Ta", 2.53], ["Mo", 1.43]], "Ta_at_the_top": {"height_A": 1.96, "neighbours_A": {"Mo": [2.59, 2.69, 2.73, 2.79, 2.85, 2.89, 3.12, 3.14]}, "next_atom_beyond_those_A": 3.31, "Voronoi_volume_A3": 20.5, "Bader_charge_e": 0.6}, "top_over_its_two_ends_eV": {"r²SCAN": [0.64, 1.84]}, "top_over_the_lowest_form_eV": {"r²SCAN": 3.22}}], "lowest_route_along_[001]": {"hops_in_a_repeat": 39, "repeat_A": {"[001]": 12.6, "[1-20]": 0.0}, "highest_hop": 4, "migration_barrier_eV": {"r²SCAN": 2.13, "PBEsol": 2.14, "RPBE": 2.02}}, "lowest_route_along_[1-20]": {"highest_hop": 5, "migration_barrier_eV": {"r²SCAN": 3.22, "PBEsol": 3.29, "RPBE": 3.05}}}, {"defect": "Ta as an interstitial, or on a site beside an interstitial Mo atom", "searched": {"PET-MAD": {"starts": 344, "forms": 177, "paths": 3320}, "r²SCAN": {"forms": 81, "paths": 17, "further_tops_looked_at": 34}}, "forms": [{"form": "A", "Ta": {"height_A": 1.4, "neighbours_A": {"Mo": [2.69, 2.75, 2.8, 2.83, 2.85, 2.9, 3.01, 3.17, 3.29, 3.3, 3.33, 3.35, 3.36, 3.39, 3.41, 3.42]}, "next_atom_beyond_those_A": 4.26, "Voronoi_volume_A3": 18.4, "from_the_nearest_Mo_site_A": 0.09, "Bader_charge_e": 0.71}, "Mo_atom_farthest_off_a_site": {"height_A": 0.14, "neighbours_A": {"Mo": [2.3, 2.4, 2.55, 2.62, 2.76, 2.76]}, "next_atom_beyond_those_A": 3.0, "Voronoi_volume_A3": 15.6, "from_the_nearest_Mo_site_A": 1.7}, "Ta_to_that_A": 3.33, "host_atoms_well_off_their_sites": 1, "over_the_lowest_form_eV": {"r²SCAN": 0.0}}, {"form": "B", "Ta": {"height_A": 1.39, "neighbours_A": {"Mo": [2.71, 2.75, 2.82, 2.85, 2.85, 2.9, 3.02, 3.14, 3.22, 3.32, 3.33, 3.34, 3.36, 3.38, 3.44, 3.54]}, "next_atom_beyond_those_A": 4.32, "Voronoi_volume_A3": 18.5, "from_the_nearest_Mo_site_A": 0.07, "Bader_charge_e": 0.71}, "Mo_atom_farthest_off_a_site": {"height_A": 0.14, "neighbours_A": {"Mo": [2.29, 2.47, 2.48, 2.61, 2.75, 2.76]}, "next_atom_beyond_those_A": 3.06, "Voronoi_volume_A3": 15.6, "from_the_nearest_Mo_site_A": 1.69}, "Ta_to_that_A": 3.54, "host_atoms_well_off_their_sites": 1, "over_the_lowest_form_eV": {"r²SCAN": 0.01}}, {"form": "C", "Ta": {"height_A": 1.37, "neighbours_A": {"Mo": [2.75, 2.75, 2.79, 2.88, 2.93, 2.98, 3.01, 3.15, 3.18, 3.21, 3.3, 3.36, 3.36, 3.38, 3.42, 3.43]}, "next_atom_beyond_those_A": 4.4, "Voronoi_volume_A3": 18.7, "from_the_nearest_Mo_site_A": 0.11, "Bader_charge_e": 0.71}, "Mo_atom_farthest_off_a_site": {"height_A": 0.06, "neighbours_A": {"Mo": [2.31, 2.35]}, "next_atom_beyond_those_A": 2.58, "Voronoi_volume_A3": 14.9, "from_the_nearest_Mo_site_A": 1.65}, "Ta_to_that_A": 2.98, "host_atoms_well_off_their_sites": 1, "over_the_lowest_form_eV": {"r²SCAN": 0.05}}, {"form": "D", "Ta": {"height_A": 1.05, "neighbours_A": {"Mo": [2.63, 2.67, 2.76, 2.76, 2.77, 2.8, 2.89, 2.92, 3.07, 3.14, 3.15, 3.17, 3.21]}, "next_atom_beyond_those_A": 3.6, "Voronoi_volume_A3": 16.5, "from_the_nearest_Mo_site_A": 0.16, "Bader_charge_e": 0.58}, "Mo_atom_farthest_off_a_site": {"height_A": 0.01, "neighbours_A": {"Mo": [2.31, 2.33, 2.55, 2.58, 2.74, 2.87, 2.94, 2.97, 2.98], "Ta": [2.92]}, "next_atom_beyond_those_A": 3.73, "Voronoi_volume_A3": 14.6, "from_the_nearest_Mo_site_A": 1.65}, "Ta_to_that_A": 2.92, "host_atoms_well_off_their_sites": 1, "over_the_lowest_form_eV": {"r²SCAN": 0.59}}, {"form": "E", "Ta": {"height_A": 0.22, "neighbours_A": {"Mo": [2.59, 2.64, 2.67, 2.68, 2.71, 2.74, 2.84, 3.04, 3.18, 3.26]}, "next_atom_beyond_those_A": 3.31, "Voronoi_volume_A3": 16.8, "from_the_nearest_Mo_site_A": 0.55, "Bader_charge_e": 0.63}, "Mo_atom_farthest_off_a_site": {"height_A": 0.03, "neighbours_A": {"Mo": [2.31, 2.32]}, "next_atom_beyond_those_A": 2.64, "Voronoi_volume_A3": 14.7, "from_the_nearest_Mo_site_A": 1.68}, "Ta_to_that_A": 2.64, "host_atoms_well_off_their_sites": 1, "over_the_lowest_form_eV": {"r²SCAN": 0.63}}, {"form": "F", "Ta": {"height_A": 0.02, "neighbours_A": {"Mo": [2.33, 2.54, 2.58, 2.62, 2.8, 2.87]}, "next_atom_beyond_those_A": 3.09, "Voronoi_volume_A3": 16.2, "from_the_nearest_Mo_site_A": 1.52, "Bader_charge_e": 0.43}, "host_atoms_well_off_their_sites": 2, "over_the_lowest_form_eV": {"r²SCAN": 1.08}}, {"form": "G", "Ta": {"height_A": 0.12, "neighbours_A": {"Mo": [2.29, 2.61, 2.61, 2.65, 2.65]}, "next_atom_beyond_those_A": 3.01, "Voronoi_volume_A3": 16.3, "from_the_nearest_Mo_site_A": 1.45, "Bader_charge_e": 0.37}, "host_atoms_well_off_their_sites": 2, "over_the_lowest_form_eV": {"r²SCAN": 1.13}}], "main_hops": [{"hop": 1, "between_forms": ["one that isn't listed", "one that isn't listed"], "atoms_that_move_A": [["Ta", 1.68]], "Ta_at_the_top": {"height_A": 0.01, "neighbours_A": {"Mo": [2.37, 2.37, 2.62, 2.63, 2.79, 2.8, 2.91, 2.92, 2.99, 3.0]}, "next_atom_beyond_those_A": 3.72, "Voronoi_volume_A3": 15.1, "Bader_charge_e": 0.24}, "top_over_the_lowest_form_eV": {"r²SCAN": 1.33}}, {"hop": 2, "between_forms": ["one that isn't listed", "one that isn't listed"], "atoms_that_move_A": [["Ta", 1.54]], "Ta_at_the_top": {"height_A": 0.08, "neighbours_A": {"Mo": [2.34, 2.42, 2.55, 2.76, 2.81, 2.88, 2.94, 2.99, 3.08, 3.08]}, "next_atom_beyond_those_A": 3.51, "Voronoi_volume_A3": 15.8, "Bader_charge_e": 0.27}, "top_over_the_lowest_form_eV": {"r²SCAN": 1.36}}, {"hop": 3, "between_forms": ["G", "F"], "atoms_that_move_A": [["Ta", 1.55]], "Ta_at_the_top": {"height_A": 0.08, "neighbours_A": {"Mo": [2.35, 2.41, 2.54, 2.78, 2.81, 2.9, 2.92]}, "next_atom_beyond_those_A": 2.99, "Voronoi_volume_A3": 15.8, "Bader_charge_e": 0.27}, "top_over_its_two_ends_eV": {"r²SCAN": [0.3, 0.34]}, "top_over_the_lowest_form_eV": {"r²SCAN": 1.42}}, {"hop": 4, "between_forms": ["one that isn't listed", "one that isn't listed"], "atoms_that_move_A": [["Mo", 2.79], ["Mo", 2.7], ["Ta", 2.61]], "Ta_at_the_top": {"height_A": 0.73, "neighbours_A": {"Mo": [2.4, 2.53, 2.55, 2.68, 2.75, 3.0, 3.01, 3.08]}, "next_atom_beyond_those_A": 3.12, "Voronoi_volume_A3": 16.3, "Bader_charge_e": 0.43}, "top_over_the_lowest_form_eV": {"r²SCAN": 2.42}}, {"hop": 5, "between_forms": ["D", "E"], "atoms_that_move_A": [["Mo", 3.01], ["Ta", 2.71], ["Mo", 2.6]], "Ta_at_the_top": {"height_A": 0.91, "neighbours_A": {"Mo": [2.47, 2.52, 2.55, 2.58, 2.59]}, "next_atom_beyond_those_A": 2.94, "Voronoi_volume_A3": 15.7, "Bader_charge_e": 0.45}, "top_over_its_two_ends_eV": {"r²SCAN": [1.86, 1.83]}, "top_over_the_lowest_form_eV": {"r²SCAN": 2.45}}], "lowest_route_along_[001]": {"highest_hop": 3, "migration_barrier_eV": {"r²SCAN": 1.42, "PBEsol": 1.43, "RPBE": 1.38}}, "lowest_route_along_[1-20]": {"highest_hop": 5, "migration_barrier_eV": {"r²SCAN": 2.45, "PBEsol": 2.37, "RPBE": 2.3}}}], "result": {"in the perfect crystal": {"carried_in_r²SCAN_by": "Ta in place of Mo, with one Mo vacancy", "activation_energy_eV": {"r²SCAN": 4.49, "PBEsol": 4.29, "RPBE": 4.02}}, "along [001]": {"carried_in_r²SCAN_by": "Ta in place of Mo, with one Mo vacancy", "activation_energy_eV": {"r²SCAN": 2.69, "PBEsol": 2.64, "RPBE": 2.45}}, "along [1-20]": {"carried_in_r²SCAN_by": "Ta in place of Mo, with one Mo vacancy", "activation_energy_eV": {"r²SCAN": 3.78, "PBEsol": 3.8, "RPBE": 3.48}}, "segregation_energy_eV_negative_if_bound": {"r²SCAN": -0.12, "PBEsol": -0.13, "RPBE": -0.13}, "easiest_top_over_the_lowest_state_in_the_perfect_crystal_eV": {"r²SCAN": 2.56, "PBEsol": 2.51, "RPBE": 2.33}, "easiest_direction_less_the_perfect_crystal_eV": {"r²SCAN": -1.8, "PBEsol": -1.65, "RPBE": -1.56}, "agreement": "The methods agree on the sign. In r²SCAN, PBEsol and RPBE the activation energy is lower along the boundary. They span 0.24 eV, or 13% of the largest.", "with_the_segregation_energy_counted": {"about": "That difference plus the segregation energy is the change in the activation energy of the flux of Ta, while it's dilute and in equilibrium with the perfect crystal. A strongly bound one soon fills its sites, and then gains less.", "easiest_direction_less_the_perfect_crystal_eV": {"r²SCAN": -1.92, "PBEsol": -1.78, "RPBE": -1.69}, "agreement": "The methods agree on the sign. In r²SCAN, PBEsol and RPBE that flux has a lower activation energy along the boundary. They span 0.23 eV, or 12% of the largest."}, "log10_rates": {"about": "The common logarithm of (kT/h) exp(−E/kT), per second, with that activation energy as E. The prefactor is assumed, and entropies and correlation are left out, so it may be off by a few powers of ten.", "at_100_C": {"easiest direction": {"r²SCAN": -23.4, "PBEsol": -22.8, "RPBE": -20.2, "spread": 3.2}, "perfect crystal": {"r²SCAN": -47.8, "PBEsol": -45.1, "RPBE": -41.4, "spread": 6.4}}, "at_400_C": {"easiest direction": {"r²SCAN": -7.0, "PBEsol": -6.6, "RPBE": -5.2, "spread": 1.8}, "perfect crystal": {"r²SCAN": -20.5, "PBEsol": -19.0, "RPBE": -17.0, "spread": 3.5}}}}, "structures": {"of": "Ta in place of Mo, with one Mo vacancy, at the boundary, relaxed in r²SCAN", "cell_A": [[12.6031, 0.0, 0.0], [0.0, 7.0453, 0.0], [0.0, 0.0, 26.1918]], "boundary_at_z_A": 13.1, "symbols": "Mo Mo Mo Mo Mo Mo Mo Mo Mo Mo Mo Mo Mo Mo Mo Mo Mo Mo Mo Mo Mo Mo Mo Mo Mo Mo Mo Mo Mo Mo Mo Mo Mo Mo Mo Mo Mo Mo Mo Mo Mo Mo Mo Mo Mo Mo Mo Mo Mo Mo Mo Mo Mo Mo Mo Mo Mo Mo Mo Mo Mo Mo Mo Mo Mo Mo Mo Mo Mo Mo Mo Mo Mo Mo Mo Mo Mo Mo Mo Mo Mo Mo Mo Mo Mo Mo Mo Mo Mo Mo Mo Mo Mo Mo Mo Mo Mo Mo Mo Mo Mo Mo Mo Mo Mo Mo Mo Mo Mo Mo Mo Mo Mo Mo Mo Mo Mo Mo Mo Mo Mo Mo Mo Mo Mo Mo Mo Mo Mo Mo Mo Mo Mo Mo Mo Mo Mo Mo Mo Mo Mo Mo Mo Mo Ta", "lowest_form_A": [[9.45, 1.68, 0.0], [4.4, 1.76, 0.13], [6.96, 1.77, 0.29], [11.81, 4.15, 1.01], [2.4, 4.18, 1.03], [8.64, 4.18, 1.04], [5.54, 4.22, 1.05], [0.78, 6.44, 1.41], [10.29, 6.4, 1.43], [3.93, 6.38, 1.48], [7.13, 6.35, 1.51], [11.78, 6.35, 24.68], [2.38, 6.38, 24.72], [8.61, 6.4, 24.76], [5.52, 6.44, 24.79], [0.76, 4.22, 25.15], [10.26, 4.18, 25.15], [3.9, 4.18, 25.16], [7.09, 4.15, 25.18], [11.94, 1.77, 25.9], [1.9, 1.76, 26.06], [11.83, 1.4, 2.29], [2.43, 1.39, 2.38], [8.68, 1.37, 2.46], [5.54, 1.36, 2.49], [0.82, 3.5, 3.04], [10.26, 3.5, 3.06], [3.99, 3.51, 3.08], [7.11, 3.5, 3.1], [11.86, 5.63, 3.69], [2.4, 5.63, 3.72], [8.71, 5.62, 3.74], [5.55, 5.62, 3.76], [0.82, 0.65, 4.43], [10.29, 0.64, 4.45], [3.97, 0.65, 4.47], [7.13, 0.65, 4.48], [11.86, 2.78, 5.14], [2.4, 2.78, 5.17], [8.71, 2.78, 5.19], [5.56, 2.78, 5.21], [0.83, 4.88, 5.86], [10.29, 4.88, 5.86], [3.98, 4.88, 5.88], [7.14, 4.89, 5.88], [11.87, 6.98, 6.56], [2.4, -0.07, 6.58], [8.72, 6.98, 6.59], [5.56, -0.06, 6.6], [0.84, 2.02, 7.27], [10.3, 2.02, 7.28], [3.98, 2.03, 7.29], [7.14, 2.03, 7.29], [11.88, 4.13, 7.95], [2.42, 4.14, 7.97], [8.73, 4.14, 7.98], [5.57, 4.14, 7.99], [0.85, 6.26, 8.73], [10.31, 6.26, 8.71], [4.01, 6.27, 8.72], [7.16, 6.27, 8.73], [11.87, 1.28, 9.42], [2.43, 1.29, 9.43], [8.73, 1.29, 9.44], [5.58, 1.29, 9.45], [0.85, 3.39, 10.04], [10.31, 3.41, 10.04], [4.0, 3.42, 10.05], [7.16, 3.42, 10.05], [11.91, 5.53, 10.77], [2.5, 5.54, 10.8], [8.8, 5.56, 10.81], [5.66, 5.57, 10.82], [10.26, 0.58, 11.73], [3.97, 0.58, 11.73], [7.11, 0.58, 11.75], [11.82, 2.84, 12.07], [2.38, 2.84, 12.08], [8.68, 2.83, 12.07], [5.54, 2.84, 12.07], [11.56, 5.26, 13.24], [2.26, 5.25, 13.27], [8.42, 5.28, 13.26], [5.32, 5.28, 13.28], [0.72, 2.94, 14.09], [10.16, 2.93, 14.1], [3.89, 2.92, 14.11], [7.02, 2.92, 14.11], [11.75, 0.79, 14.58], [2.34, 0.78, 14.58], [8.62, 0.76, 14.57], [5.48, 0.76, 14.58], [0.69, 5.77, 15.33], [10.14, 5.74, 15.38], [3.85, 5.74, 15.41], [6.99, 5.74, 15.41], [11.74, 3.63, 16.11], [2.29, 3.62, 16.12], [8.59, 3.62, 16.13], [5.44, 3.61, 16.13], [0.73, 1.48, 16.77], [10.18, 1.47, 16.78], [3.88, 1.47, 16.79], [7.03, 1.47, 16.8], [11.76, 6.43, 17.47], [2.31, 6.43, 17.48], [8.61, 6.42, 17.49], [5.46, 6.42, 17.5], [0.73, 4.31, 18.19], [10.18, 4.3, 18.2], [3.88, 4.3, 18.22], [7.03, 4.3, 18.23], [11.76, 2.18, 18.89], [2.31, 2.18, 18.9], [8.6, 2.17, 18.91], [5.46, 2.17, 18.92], [0.74, 0.07, 19.59], [10.18, 7.11, 19.6], [3.89, 0.06, 19.62], [7.03, 7.11, 19.64], [11.77, 5.0, 20.31], [2.32, 5.0, 20.32], [8.61, 4.99, 20.34], [5.47, 4.99, 20.35], [0.74, 2.89, 20.98], [10.19, 2.88, 21.0], [3.9, 2.88, 21.02], [7.04, 2.88, 21.05], [11.77, 0.74, 21.71], [2.33, 0.74, 21.73], [8.61, 0.74, 21.75], [5.48, 0.74, 21.77], [0.75, 5.69, 22.44], [10.2, 5.69, 22.45], [3.91, 5.7, 22.48], [7.05, 5.7, 22.51], [11.8, 3.56, 23.09], [2.32, 3.57, 23.11], [8.65, 3.56, 23.13], [5.48, 3.56, 23.14], [0.75, 1.41, 23.7], [10.23, 1.42, 23.73], [3.86, 1.43, 23.81], [7.07, 1.44, 23.9], [0.8, 0.53, 11.84]], "top_of_the_easiest_route_A": [[9.45, 1.68, 0.0], [4.4, 1.76, 0.13], [6.96, 1.77, 0.29], [11.81, 4.15, 1.01], [2.4, 4.18, 1.03], [8.64, 4.18, 1.04], [5.54, 4.22, 1.05], [0.78, 6.44, 1.41], [10.29, 6.4, 1.43], [3.93, 6.38, 1.48], [7.13, 6.35, 1.51], [11.78, 6.35, 24.68], [2.38, 6.38, 24.72], [8.61, 6.4, 24.76], [5.52, 6.44, 24.79], [0.76, 4.22, 25.15], [10.26, 4.18, 25.15], [3.9, 4.18, 25.16], [7.09, 4.15, 25.18], [11.94, 1.77, 25.9], [1.9, 1.76, 26.06], [11.84, 1.43, 2.28], [2.44, 1.42, 2.38], [8.68, 1.4, 2.46], [5.54, 1.4, 2.48], [0.82, 3.54, 3.05], [10.26, 3.54, 3.06], [3.98, 3.54, 3.07], [7.11, 3.53, 3.09], [11.86, 5.68, 3.68], [2.39, 5.68, 3.72], [8.71, 5.67, 3.72], [5.55, 5.66, 3.74], [0.82, 0.71, 4.43], [10.3, 0.7, 4.44], [3.96, 0.71, 4.45], [7.13, 0.7, 4.46], [11.86, 2.85, 5.15], [2.4, 2.85, 5.16], [8.72, 2.85, 5.17], [5.55, 2.85, 5.19], [0.83, 4.95, 5.85], [10.3, 4.96, 5.85], [3.97, 4.96, 5.85], [7.14, 4.96, 5.86], [11.88, 7.07, 6.56], [2.4, 0.02, 6.57], [8.73, 7.06, 6.56], [5.55, 0.02, 6.56], [0.83, 2.13, 7.28], [10.3, 2.13, 7.28], [3.98, 2.12, 7.28], [7.14, 2.12, 7.27], [11.88, 4.25, 7.98], [2.42, 4.23, 7.97], [8.73, 4.24, 7.94], [5.57, 4.24, 7.95], [0.84, 6.37, 8.71], [10.32, 6.38, 8.7], [3.98, 6.37, 8.68], [7.15, 6.37, 8.66], [11.88, 1.41, 9.44], [2.42, 1.39, 9.42], [8.73, 1.42, 9.39], [5.57, 1.41, 9.39], [0.85, 3.54, 10.08], [10.29, 3.57, 10.06], [4.01, 3.53, 10.05], [7.15, 3.54, 10.04], [11.92, 5.68, 10.88], [8.72, 5.69, 10.64], [5.61, 5.68, 10.68], [0.81, 0.62, 11.73], [10.3, 0.74, 11.64], [3.96, 0.65, 11.65], [7.12, 0.7, 11.62], [11.83, 3.0, 12.09], [2.42, 2.87, 12.07], [8.69, 2.87, 12.07], [5.57, 2.84, 12.06], [9.9, 5.39, 12.94], [2.51, 5.66, 10.77], [7.28, 5.26, 12.88], [4.72, 5.27, 13.09], [0.75, 2.79, 14.15], [10.23, 2.9, 14.14], [3.86, 2.81, 14.15], [7.04, 2.88, 14.13], [11.66, 0.73, 14.46], [2.33, 0.67, 14.54], [8.59, 0.62, 14.54], [5.49, 0.65, 14.54], [-0.42, 5.29, 13.77], [10.13, 5.64, 15.52], [3.86, 5.64, 15.52], [6.96, 5.62, 15.4], [11.77, 3.51, 16.18], [2.27, 3.54, 16.15], [8.59, 3.5, 16.16], [5.43, 3.49, 16.16], [0.72, 1.33, 16.76], [10.18, 1.38, 16.78], [3.87, 1.38, 16.81], [7.02, 1.36, 16.79], [11.78, 6.33, 17.44], [2.28, 6.33, 17.49], [8.59, 6.34, 17.53], [5.46, 6.33, 17.52], [0.73, 4.21, 18.19], [10.18, 4.2, 18.24], [3.88, 4.2, 18.25], [7.03, 4.2, 18.24], [11.76, 2.08, 18.91], [2.31, 2.09, 18.92], [8.61, 2.09, 18.93], [5.46, 2.09, 18.93], [0.74, -0.02, 19.6], [10.19, 7.03, 19.6], [3.89, -0.02, 19.62], [7.04, 7.03, 19.66], [11.77, 4.93, 20.31], [2.32, 4.93, 20.34], [8.62, 4.92, 20.35], [5.47, 4.92, 20.36], [0.74, 2.82, 20.99], [10.19, 2.81, 21.01], [3.9, 2.81, 21.04], [7.04, 2.82, 21.06], [11.78, 0.68, 21.72], [2.33, 0.68, 21.73], [8.61, 0.68, 21.76], [5.48, 0.68, 21.77], [0.76, 5.64, 22.45], [10.2, 5.65, 22.45], [3.91, 5.66, 22.47], [7.05, 5.66, 22.51], [11.8, 3.52, 23.1], [2.32, 3.53, 23.12], [8.65, 3.52, 23.14], [5.48, 3.52, 23.15], [0.76, 1.38, 23.7], [10.23, 1.39, 23.74], [3.86, 1.4, 23.82], [7.07, 1.42, 23.9], [2.11, 5.21, 13.36]]}, "notes_on_the_results": {"doubts": ["For Ta in place of Mo, with one Mo vacancy, at the boundary: its highest hop along [001] moves 5 atoms at once, by 10.0 Å in all, in a cell only 7.0 Å wide, so its barrier may depend on that width.", "For Ta as an interstitial, or on a site beside an interstitial Mo atom, at the boundary: in this narrow cell it can travel through its periodic image, by a closed row of displaced atoms or by leaving a part of itself behind, which is no lone defect's route. Such forms, and the hops whose proposed paths do so, were set aside. ", "For Ta as an interstitial, or on a site beside an interstitial Mo atom, at the boundary: its highest hop along [1-20] moves 3 atoms at once, by 8.3 Å in all, in a cell only 7.0 Å wide, so its barrier may depend on that width."]}, "run_times": ["search for forms and paths on the learned potential PET-MAD, 41 runs (127 to 147 atoms): 3 to 4,315 s each on 8 vCPUs (AMD EPYC, Intel Xeon).", "search for forms and paths on the learned potential PET-MAD, 3 runs (145 to 147 atoms): 4,168 to 6,259 s each on 16 vCPUs (AMD EPYC, Intel Xeon).", "force constants on the learned potential PET-MAD, from which DFT's optimiser starts, 44 runs (145 to 147 atoms): 28 to 356 s each on 8 vCPUs (AMD EPYC, AMD EPYC 9755, Intel Xeon).", "r²SCAN relaxations of forms, paths and saddles in the DFT code, 47 runs (145 to 147 atoms): 13 to 469 s each on one H100.", "r²SCAN single point, with a search for lower electronic states, in the DFT code, 31 runs (127 to 147 atoms): 33 to 63 s each on one H100.", "PBEsol stresses of the perfect crystal, for its lattice, in the DFT code (1 atoms): 5 s on 16 vCPUs (AMD EPYC).", "PBEsol single point, with a search for lower electronic states, in the DFT code, 17 runs (127 to 147 atoms): 22 to 30 s each on one H100.", "RPBE stresses of the perfect crystal, for its lattice, in the DFT code (1 atoms): 4 s on 16 vCPUs (AMD EPYC).", "RPBE single point, with a search for lower electronic states, in the DFT code, 17 runs (127 to 147 atoms): 17 to 34 s each on one H100.", "r²SCAN single point, with a search for lower electronic states, in the DFT code (146 atoms): 46 s on one H200.", "PBEsol single point, with a search for lower electronic states, in the DFT code (146 atoms): 21 s on one H200.", "RPBE single point, with a search for lower electronic states, in the DFT code (146 atoms): 22 s on one H200.", "r²SCAN relaxations of forms, paths and saddles in the DFT code, 8 runs (127 to 128 atoms): 218 to 1,618 s each on 8 vCPUs (AMD EPYC, AMD EPYC 9755, Intel Xeon 6975P-C).", "r²SCAN single point, with a search for lower electronic states, in the DFT code (128 atoms): 265 s on 16 vCPUs (AMD EPYC).", "PBEsol single point, with a search for lower electronic states, in the DFT code (128 atoms): 143 s on 16 vCPUs (AMD EPYC).", "RPBE single point, with a search for lower electronic states, in the DFT code (128 atoms): 108 s on 16 vCPUs (AMD EPYC)."]}